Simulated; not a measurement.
{"formula": "CeYH2Cl4", "space_group": "P-6m2", "property": "orbital make-up of the electronic states", "method": {"name": "r²SCAN+rVV10, with Löwdin's projections of the states", "program": "our DFT code", "known_error": "In our tests on 61 crystals, our DFT code and VASP agreed within 0.05 eV on a centre and 1 point on a share nine times in ten, but another choice of orbitals often changes a share by 10 to 60% of itself, and typically moves a centre by 0.1 eV, or by 0.3 for an early metal's d and 0.7 for a metal's p."}, "notes": ["Our DFT code projects the states on free atoms' orbitals, made orthogonal by Löwdin's method, and our own script averages over energy, so counts and shares are approximate.", "A shell's centre is the mean energy of the middle 80% of its filled states, over all its element's atoms, and its marks are the means around their 10% and 90% points. Its count includes its share of the bonds, so a formally empty shell has one too.", "The shares of the highest filled and the lowest empty state are means over any states that are degenerate with them. Those within 0.3 eV can differ, since a flatter band nearby can outweigh that state.", "The rest of the states lies in shells that aren't named, such as most elements' outer s, or in no orbital, as between the atoms. Most metals' empty p shells aren't projected on, so their neighbours' counts and shares take in part of that weight.", "The d shells of Ce and Y are wide enough to take in part of the neighbours' states, so their weight in the filled states can be too high.", "These states are calculated without spin–orbit coupling, which would split Ce 4f.", "The remaining notes are on the crystal's structure and ground state.", "r²SCAN leaves the 4f electron of trivalent Ce at the Fermi level, which can make an insulator a metal. A partly filled 4f shell has several states in r²SCAN, and a calculation can end in one that is up to 0.1 eV per atom above the lowest.", "r²SCAN+rVV10 can choose the wrong magnetic order, or give one to a crystal that really has none."], "caution": "The crystal's structure or ground state is in some doubt; see the notes after the results.", "values": {"filled_shells": {"Ce 5d": {"electrons_per_atom": 1.7, "centre_eV": null, "lower_mark_eV": null, "upper_mark_eV": -3.1}, "Ce 4f": {"electrons_per_atom": 1.2, "centre_eV": -0.37, "lower_mark_eV": -3.6, "upper_mark_eV": 0.0}, "Y 4d": {"electrons_per_atom": 1.7, "centre_eV": null, "lower_mark_eV": null, "upper_mark_eV": -2.8}, "H 1s": {"electrons_per_atom": 1.1, "centre_eV": -3.83, "lower_mark_eV": -6.1, "upper_mark_eV": -2.7}, "Cl 3p": {"electrons_per_atom": 5.4, "centre_eV": -4.52, "lower_mark_eV": -5.6, "upper_mark_eV": -3.6}}, "shares_within_0.3_eV_of_the_valence_band_top_percent": {"Ce 4f": 97, "Ce 5d": 2, "Cl 3p": 1}, "shares_within_0.3_eV_of_the_conduction_band_bottom_percent": {"Ce 4f": 96, "Ce 5d": 2, "Cl 3p": 1, "the rest": 1}, "shares_of_the_highest_filled_state_percent": {"Ce 4f": 96, "Ce 5d": 2, "Cl 3p": 1}, "shares_of_the_lowest_empty_state_percent": {"Ce 4f": 95, "Ce 5d": 3, "Cl 3p": 1, "the rest": 1}}, "structure": {"cell": {"a": 3.848, "c": 12.921}, "sites": [["Ce", "1a", 0, 0, 0], ["Y", "1b", 0, 0, 0.5], ["H", "1c", "1/3", "2/3", 0], ["H", "1f", "2/3", "1/3", 0.5], ["Cl", "2h", "1/3", "2/3", 0.3673], ["Cl", "2i", "2/3", "1/3", 0.1407]], "relaxed_in": "r²SCAN+rVV10", "starting_structure": "a calculated one from the Open Quantum Materials Database"}, "ground_state": {"method": "r²SCAN+rVV10", "program": "our DFT code", "energy_above_hull_meV_per_atom": 22, "magnetic_order": "antiferromagnetic", "kind_of_order_is_decided_in_this_method": false}, "notes_on_the_results": {"notes": ["Part of Ce 5d lies far down, among the s bands, which pull its lower mark down to −11.2 eV, and can pull its centre too, which comes out at −4.65 eV, so neither is given as a value.", "Part of Y 4d lies far down, among the s bands, which pull its lower mark down to −13.1 eV, and can pull its centre too, which comes out at −5.00 eV, so neither is given as a value.", "Energies are from the valence-band top, and states are counted down to −12 eV, or −17 for Ce 5d, Y 4d and Cl 3p. A shell may have gaps between its marks, so its centre is a mean and needn't be a level. Weight in a distant band can pull a mark far out, and the centre too.", "The remaining notes are on the crystal's structure and ground state.", "The magnetic order is undecided, since the states that were compared may fill their orbitals differently.", "Beside the open 4f shell of trivalent Ce, the gap in r²SCAN+rVV10 usually opens at the 4f levels, and one of this size was typically a third of HSE06's in our tests."]}, "run_times": {"this_property": ["Our DFT code, r²SCAN+rVV10 single point with density of states (32 atoms, 80 k-points, 576-point k-mesh for the density of states, spin-polarised): 8.0 min on 16 vCPUs (Intel Xeon)."]}}